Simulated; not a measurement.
{"formula": "Y13Ru2", "space_group": "P-1", "property": "core-level shift in X-ray photoemission", "of": {"line": "Ru 3d", "reference": "ruthenium, in space group 194"}, "method": {"name": "r²SCAN without spin–orbit coupling, with a core electron lifted to the Fermi level on one atom in a supercell of 120 atoms, and the valence electrons relaxed (ΔSCF). Our own script subtracts the reference crystal's result", "program": "VASP 6.6.1", "known_error": "Our only tests on magnets were ten lines of Fe, Co, Ni, NiO, Co₃Sn₂S₂, CuBi₂O₄ and VN (to which r²SCAN gives moments), of which divalent Cu's lay 1.5 eV below the measured one, and the others from 0.7 below to 0.4 above, while in ionic oxides without moments most lines were about 1 eV too high."}, "notes": ["A positive shift is a higher binding energy than the reference's. The initial-state part is from the level's depth in the ground state, and the screening part is positive where the hole is screened less well than in the reference. Satellites, vibrations and surfaces are left out.", "The level's depth is from the crystal's own cell, and the screening part from two runs of the supercell with the same settings, with the hole and without. There the hole's atom is a species of its own, and the others may have softer PAW files.", "The reference was calculated at its measured structure.", "The remaining notes are on the crystal's structure and ground state.", "r²SCAN can give a metal moments that are too large, or that the real one lacks, and can choose the wrong order."], "values": {"binding_energy_from_the_fermi_level_eV": 279.2, "binding_energy_shift_eV": -0.8, "initial_state_part_eV": -1.15, "screening_part_eV": 0.35, "counted_from": "the Fermi level", "reference_counted_from": "the Fermi level"}, "structure": {"cell": {"a": 6.398, "b": 8.284, "c": 9.831, "alpha": 64.92, "beta": 89.17, "gamma": 82.53}, "sites": [["Y", "1a", 0, 0, 0], ["Y", "2i", 0.0643, 0.5238, 0.3132], ["Y", "2i", 0.1678, 0.0679, 0.6095], ["Y", "2i", 0.227, 0.6176, 0.9297], ["Y", "2i", 0.311, 0.1617, 0.2288], ["Y", "2i", 0.4003, 0.6788, 0.5536], ["Y", "2i", 0.4473, 0.2324, 0.8506], ["Ru", "2i", 0.1968, 0.8362, 0.2803]], "relaxed_in": "r²SCAN", "starting_structure": "a calculated one from the Alexandria database"}, "ground_state": {"method": "r²SCAN", "program": "our DFT code", "energy_above_hull_meV_per_atom": 52, "magnetic_order": "antiferromagnetic"}, "notes_on_the_results": {"notes": ["The spins were started in the crystal's antiferromagnetic order. The reference, ruthenium, is calculated with no moments allowed, so any shift includes what the moments themselves do."]}, "run_times": {"this_property": ["VASP, r²SCAN ground state with its core levels, 2 runs: 35 s (2 atoms, 9,216 k-points) and 2.5 h (30 atoms, 112 k-points, spin-polarised) on 16 vCPUs (AMD EPYC).", "VASP, r²SCAN ΔSCF core-level binding energy from a ground state and a core-hole run, 2 runs: 7.2 min (36 atoms, 4×4×4 k-mesh) and 4.7 h (120 atoms, 8 k-points, spin-polarised) on 16 vCPUs (AMD EPYC).", "Together these used 116 vCPU-hours.", "Its runs, timed or not, include those on its reference."]}}